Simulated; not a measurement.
{"formula": "TiNi2Ga2", "space_group": "Pmmn", "property": "relaxed structure and formation energy", "method": {"name": "r²SCAN", "program": "dft", "known_error": "On alloys and other crystals with few anions or none in our tests, it missed measured formation enthalpies by 0.05 eV per atom and volumes by 1.5% on average. Its competing phases and elements may have used any of our builds. Put on one zero, their energies agreed within 0.13 meV per atom in nine of ten, but about one magnetic run in fifty ended in another state."}, "notes": ["A learned potential took the relaxation's first steps, and DFT finished it. No distortion of lower symmetry was looked for, except any that an order of spins or orbitals brings, so the crystal may be unstable against one.", "The hull is built from a list of measured and predicted phases of these elements, in the same method. Most of those were relaxed by a learned potential and then loosely by DFT, which in a few left the potential's cell as it was.", "In our tests the cohesive energies of 22 transition metals missed by 0.4 eV per atom on average, and a compound carries its elements' errors in proportion.", "The states at the Fermi level are averaged over about 0.1 eV.", "A label such as Ni1 counts that element's sites, in the structure's order.", "The formation energy is relative to ω-Ti (lower in r²SCAN than its usual form), ferromagnetic fcc Ni and α-Ga.", "Our list of phases has no other structure of this formula, so none was compared."], "values": {"formation_energy_eV_per_atom": -0.457, "energy_above_hull_meV_per_atom": 65, "cohesive_energy_eV_per_atom": 4.39, "band_gap_eV": 0.0, "states_at_fermi_level_per_eV_per_atom": 0.41, "unenhanced_sommerfeld_coefficient_mJ_per_K2_per_mol_of_atoms": 0.97, "density_g_per_cm3": 7.23, "volume_Å3_per_atom": 14.0, "magnetic_order": "none", "dimensions_of_bonding": 3, "is_polar": false, "nearest_neighbours_Å": {"Ti–Ni": 2.41, "Ni–Ga": 2.44}, "neighbours": {"Ti": "6 Ni (2 at 2.41, 2 at 2.53 and 2 at 2.55 Å) and 6 Ga (1 at 2.80, 4 at 2.86 and 1 at 2.99 Å)", "Ni1": "2 Ti at 2.41 Å, 6 Ga (2 at 2.44, 2 at 2.45 and 2 at 2.52 Å) and 1 Ni at 2.84 Å", "Ni2": "4 Ga at 2.50 Å, 4 Ti (2 at 2.53 and 2 at 2.55 Å) and 5 Ni (1 at 2.84 and 4 at 2.86 Å)", "Ga1": "4 Ni (2 at 2.45 and 2 at 2.52 Å), 5 Ga (1 at 2.75 and 4 at 2.86 Å) and 1 Ti at 2.80 Å", "Ga2": "6 Ni (2 at 2.44 and 4 at 2.50 Å), 1 Ga at 2.75 Å and 5 Ti (4 at 2.86 and 1 at 2.99 Å)"}, "lowest_mixture_of_other_formulas": [{"formula": "TiNiGa", "space_group": "P-62m", "share_of_atoms": 0.4, "formation_energy_eV_per_atom": -0.58, "structure_is_from": "the Materials Project"}, {"formula": "Ni2Ga3", "space_group": "P-3m1", "share_of_atoms": 0.333, "formation_energy_eV_per_atom": -0.426, "structure_is_from": "the Materials Project"}, {"formula": "Ni2TiGa", "space_group": "Fm-3m", "share_of_atoms": 0.267, "formation_energy_eV_per_atom": -0.555, "structure_is_from": "the Materials Project"}], "energy_above_that_mixture_meV_per_atom": 65}, "structure": {"origin_choice": 2, "cell": {"a": 4.034, "b": 4.06, "c": 8.547}, "sites": [["Ti", "2a", 0.25, 0.25, 0.1791], ["Ni", "2b", 0.25, 0.75, 0.3315], ["Ni", "2b", 0.25, 0.75, 0.9993], ["Ga", "2a", 0.25, 0.25, 0.5067], ["Ga", "2a", 0.25, 0.25, 0.8288]], "relaxed_in": "r²SCAN", "before_relaxation": {"source": "a calculated one from the Alexandria database", "space_group": "Pmmn", "origin_choice": 2, "cell": {"a": 4.072, "b": 4.11, "c": 8.639}, "sites": [["Ti", "2a", 0.25, 0.25, 0.1785], ["Ni", "2b", 0.25, 0.75, 0.3314], ["Ni", "2b", 0.25, 0.75, 0.9992], ["Ga", "2a", 0.25, 0.25, 0.5041], ["Ga", "2a", 0.25, 0.25, 0.8289]]}}, "notes_on_the_results": {"notes": ["No lower state came from starting with parallel or opposed spins. The first, coarse run had moments, which died in the relaxation."]}, "run_times": {"relaxation_and_ground_state": ["The learned potential PET-OMat, first guess at the structure, which DFT may not use (10 atoms): 12 s on 4 vCPUs (AMD EPYC).", "r²SCAN single point, 9 runs (10 atoms): from 11 s (216 k-points, light settings) to 25 s (576 k-points) on 4 vCPUs (AMD EPYC), summing to 2.6 min.", "r²SCAN single point, 4 runs (20 atoms, spin-polarised, light settings): from 14 s (140 k-points) to 21 s (120 k-points) on 16 vCPUs, summing to 71 s.", "r²SCAN relaxation, 2 runs (10 atoms, 294 k-points, spin-polarised, 6 steps): 18 to 19 s each on 16 vCPUs (AMD EPYC).", "r²SCAN single point with band energies (10 atoms, 294 k-points, bands at 275 k-points): 8 s on 16 vCPUs (AMD EPYC).", "Together these used 42 vCPU-minutes."]}}